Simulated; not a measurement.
{"series": "Wet etching by water, with 3 further water molecules: Si–Cl, with OH or Cl on the centre", "what_changes": "the number of Cl groups on the centre", "about": "These values are gathered from the members' own records, and the series may have further members that aren't given here. A pair of members is compared in the methods that have both. The methods disagree on it if two put it in opposite orders, each by more than any stated margin, and it's otherwise too close to tell if one is within that margin. Signs are counted likewise. A percentage is null where the mean size is within the margin. Agreement between methods doesn't show that they're right.", "quantities": [{"quantity": "the free-energy barrier at 25 °C, in kJ/mol, as the largest rise from the separate reactants, their complex or an intermediate", "methods_and_checks": ["Each cluster is a free molecule, whose name gives the bond that breaks after a dash, or as atoms 1 and 2 of its SMILES, and one step's rate isn't a film's etch rate. The functionals' values are def2-TZVPD single points by PySCF 2.15.1, in SMD water unless another continuum is named, on B3LYP-D4's structures, which a learned potential proposed, and with B3LYP-D4's vibrations. Any CCSD(T) is Psi4 1.11's DLPNO, with MP2's correction to the basis limit and ωB97M-V's solvation. The separate reactants are the cluster alone, and the etchant with its waters, each at 1 mol/L but for water, which is pure. Every method's barrier is along the path whose top is the lowest found by ωB97M-V, though it may start from a minimum beside that path, and every method's highest free energy is on that same path, which needn't be the lowest by the other methods. These calculations missed their check against measurements. ωB97M-V's barriers are 13 kJ/mol (17%) off on average for molecules in water, and order 49 of 53 clearly different pairs rightly, but its differences are about as far off as the measured ones are large. Against films' etch rates it's 27 kJ/mol (30%) off for Si, Ge and their compounds, and 44 (54%) too low for metals' oxides. It orders only 24 of 35 clear pairs of films rightly, and wrongly makes nitride faster than silica in dilute HF, and Ge slower than Si in H₂O₂."], "members": [{"member": "Si(OH)₃–Cl", "note": "Associative.", "ωB97M-V": 39.2, "PBE0-D3(BJ)": 43.1, "r²SCAN-D4": 38.2, "LC-ωPBE-D3(BJ)": 45.0, "CCSD(T)": 43.9, "ωB97M-V in C-PCM": 40.1}, {"member": "SiCl(OH)₂–Cl", "note": "Associative. Its record lists a doubt.", "ωB97M-V": 33.8, "PBE0-D3(BJ)": 40.1, "r²SCAN-D4": 35.8, "LC-ωPBE-D3(BJ)": 40.3, "CCSD(T)": 38.4, "ωB97M-V in C-PCM": 35.3}, {"member": "SiCl₂(OH)–Cl", "note": "Associative.", "ωB97M-V": 33.8, "PBE0-D3(BJ)": 39.1, "r²SCAN-D4": 34.9, "LC-ωPBE-D3(BJ)": 40.0, "CCSD(T)": 39.2, "ωB97M-V in C-PCM": 35.6}, {"member": "SiCl₃–Cl", "note": "Associative.", "ωB97M-V": 46.2, "PBE0-D3(BJ)": 52.0, "r²SCAN-D4": 49.5, "LC-ωPBE-D3(BJ)": 50.9, "CCSD(T)": 51.3, "ωB97M-V in C-PCM": 47.8}], "agreement": {"margin": 4.0, "all methods": {"on_each_member's_sign": {"agree": 4, "disagree": 0}, "on_each_pair's_order": {"agree": 3, "disagree": 0, "too_close_to_tell": 3}}, "PBE0-D3(BJ) against ωB97M-V": {"on_each_member's_sign": {"agree": 4, "disagree": 0}, "on_each_pair's_order": {"agree": 3, "disagree": 0, "too_close_to_tell": 3}, "mean_difference": 5.33, "mean_absolute_difference_as_percent_of_the_mean_size": 13.9, "mean_absolute_difference_in_changes_between_members_as_percent_of_their_mean_size": 18.1}, "r²SCAN-D4 against ωB97M-V": {"on_each_member's_sign": {"agree": 4, "disagree": 0}, "on_each_pair's_order": {"agree": 3, "disagree": 0, "too_close_to_tell": 3}, "mean_difference": 1.35, "mean_absolute_difference_as_percent_of_the_mean_size": 4.8, "mean_absolute_difference_in_changes_between_members_as_percent_of_their_mean_size": 32.4}, "LC-ωPBE-D3(BJ) against ωB97M-V": {"on_each_member's_sign": {"agree": 4, "disagree": 0}, "on_each_pair's_order": {"agree": 5, "disagree": 0, "too_close_to_tell": 1}, "mean_difference": 5.8, "mean_absolute_difference_as_percent_of_the_mean_size": 15.2, "mean_absolute_difference_in_changes_between_members_as_percent_of_their_mean_size": 13.6}, "CCSD(T) against ωB97M-V": {"on_each_member's_sign": {"agree": 4, "disagree": 0}, "on_each_pair's_order": {"agree": 5, "disagree": 0, "too_close_to_tell": 1}, "mean_difference": 4.95, "mean_absolute_difference_as_percent_of_the_mean_size": 12.9, "mean_absolute_difference_in_changes_between_members_as_percent_of_their_mean_size": 6.6}, "ωB97M-V in C-PCM against ωB97M-V": {"on_each_member's_sign": {"agree": 4, "disagree": 0}, "on_each_pair's_order": {"agree": 5, "disagree": 0, "too_close_to_tell": 1}, "mean_difference": 1.45, "mean_absolute_difference_as_percent_of_the_mean_size": 3.8, "mean_absolute_difference_in_changes_between_members_as_percent_of_their_mean_size": 6.6}}}, {"quantity": "the path's highest free energy above the separate reactants at 25 °C, in kJ/mol", "methods_and_checks": ["Each cluster is a free molecule, whose name gives the bond that breaks after a dash, or as atoms 1 and 2 of its SMILES, and one step's rate isn't a film's etch rate. The functionals' values are def2-TZVPD single points by PySCF 2.15.1, in SMD water unless another continuum is named, on B3LYP-D4's structures, which a learned potential proposed, and with B3LYP-D4's vibrations. Any CCSD(T) is Psi4 1.11's DLPNO, with MP2's correction to the basis limit and ωB97M-V's solvation. The separate reactants are the cluster alone, and the etchant with its waters, each at 1 mol/L but for water, which is pure. Every method's barrier is along the path whose top is the lowest found by ωB97M-V, though it may start from a minimum beside that path, and every method's highest free energy is on that same path, which needn't be the lowest by the other methods. These calculations missed their check against measurements. ωB97M-V's barriers are 13 kJ/mol (17%) off on average for molecules in water, and order 49 of 53 clearly different pairs rightly, but its differences are about as far off as the measured ones are large. Against films' etch rates it's 27 kJ/mol (30%) off for Si, Ge and their compounds, and 44 (54%) too low for metals' oxides. It orders only 24 of 35 clear pairs of films rightly, and wrongly makes nitride faster than silica in dilute HF, and Ge slower than Si in H₂O₂."], "members": [{"member": "Si(OH)₃–Cl", "ωB97M-V": 39.2, "PBE0-D3(BJ)": 43.1, "r²SCAN-D4": 38.2, "LC-ωPBE-D3(BJ)": 45.0, "CCSD(T)": 43.9, "ωB97M-V in C-PCM": 40.1}, {"member": "SiCl(OH)₂–Cl", "ωB97M-V": 33.8, "PBE0-D3(BJ)": 40.1, "r²SCAN-D4": 35.8, "LC-ωPBE-D3(BJ)": 40.3, "CCSD(T)": 38.4, "ωB97M-V in C-PCM": 35.3}, {"member": "SiCl₂(OH)–Cl", "ωB97M-V": 33.8, "PBE0-D3(BJ)": 39.1, "r²SCAN-D4": 34.9, "LC-ωPBE-D3(BJ)": 40.0, "CCSD(T)": 39.2, "ωB97M-V in C-PCM": 35.6}, {"member": "SiCl₃–Cl", "ωB97M-V": 46.2, "PBE0-D3(BJ)": 52.0, "r²SCAN-D4": 49.5, "LC-ωPBE-D3(BJ)": 50.9, "CCSD(T)": 51.3, "ωB97M-V in C-PCM": 47.8}], "agreement": {"margin": 4.0, "all methods": {"on_each_member's_sign": {"agree": 4, "disagree": 0}, "on_each_pair's_order": {"agree": 3, "disagree": 0, "too_close_to_tell": 3}}, "PBE0-D3(BJ) against ωB97M-V": {"on_each_member's_sign": {"agree": 4, "disagree": 0}, "on_each_pair's_order": {"agree": 3, "disagree": 0, "too_close_to_tell": 3}, "mean_difference": 5.33, "mean_absolute_difference_as_percent_of_the_mean_size": 13.9, "mean_absolute_difference_in_changes_between_members_as_percent_of_their_mean_size": 18.1}, "r²SCAN-D4 against ωB97M-V": {"on_each_member's_sign": {"agree": 4, "disagree": 0}, "on_each_pair's_order": {"agree": 3, "disagree": 0, "too_close_to_tell": 3}, "mean_difference": 1.35, "mean_absolute_difference_as_percent_of_the_mean_size": 4.8, "mean_absolute_difference_in_changes_between_members_as_percent_of_their_mean_size": 32.4}, "LC-ωPBE-D3(BJ) against ωB97M-V": {"on_each_member's_sign": {"agree": 4, "disagree": 0}, "on_each_pair's_order": {"agree": 5, "disagree": 0, "too_close_to_tell": 1}, "mean_difference": 5.8, "mean_absolute_difference_as_percent_of_the_mean_size": 15.2, "mean_absolute_difference_in_changes_between_members_as_percent_of_their_mean_size": 13.6}, "CCSD(T) against ωB97M-V": {"on_each_member's_sign": {"agree": 4, "disagree": 0}, "on_each_pair's_order": {"agree": 5, "disagree": 0, "too_close_to_tell": 1}, "mean_difference": 4.95, "mean_absolute_difference_as_percent_of_the_mean_size": 12.9, "mean_absolute_difference_in_changes_between_members_as_percent_of_their_mean_size": 6.6}, "ωB97M-V in C-PCM against ωB97M-V": {"on_each_member's_sign": {"agree": 4, "disagree": 0}, "on_each_pair's_order": {"agree": 5, "disagree": 0, "too_close_to_tell": 1}, "mean_difference": 1.45, "mean_absolute_difference_as_percent_of_the_mean_size": 3.8, "mean_absolute_difference_in_changes_between_members_as_percent_of_their_mean_size": 6.6}}}, {"quantity": "the free energy of the whole reaction with the neutral reagent, between separate molecules with no explicit water at 25 °C, in kJ/mol", "methods_and_checks": ["Each cluster is a free molecule, whose name gives the bond that breaks after a dash, or as atoms 1 and 2 of its SMILES, and one step's rate isn't a film's etch rate. The functionals' values are def2-TZVPD single points by PySCF 2.15.1, in SMD water unless another continuum is named, on B3LYP-D4's structures, which a learned potential proposed, and with B3LYP-D4's vibrations. Any CCSD(T) is Psi4 1.11's DLPNO, with MP2's correction to the basis limit and ωB97M-V's solvation. The separate reactants are the cluster alone, and the etchant with its waters, each at 1 mol/L but for water, which is pure.", "Against eight measured equilibria, ωB97M-V's net reactions are 28 kJ/mol (109%) too favourable for the four in which HF replaces a borate's OH, and 6 (47%) off on average for the rest."], "members": [{"member": "Si(OH)₃–Cl", "ωB97M-V": -9.7, "PBE0-D3(BJ)": -4.7, "r²SCAN-D4": -9.4, "LC-ωPBE-D3(BJ)": -8.0, "CCSD(T)": -10.3, "ωB97M-V in C-PCM": -15.2}, {"member": "SiCl(OH)₂–Cl", "ωB97M-V": -17.5, "PBE0-D3(BJ)": -12.1, "r²SCAN-D4": -17.0, "LC-ωPBE-D3(BJ)": -15.7, "CCSD(T)": -17.0, "ωB97M-V in C-PCM": -23.8}, {"member": "SiCl₂(OH)–Cl", "ωB97M-V": -23.2, "PBE0-D3(BJ)": -18.4, "r²SCAN-D4": -24.6, "LC-ωPBE-D3(BJ)": -21.6, "CCSD(T)": -22.0, "ωB97M-V in C-PCM": -29.3}, {"member": "SiCl₃–Cl", "ωB97M-V": -26.4, "PBE0-D3(BJ)": -20.6, "r²SCAN-D4": -27.1, "LC-ωPBE-D3(BJ)": -25.0, "CCSD(T)": -24.7, "ωB97M-V in C-PCM": -31.6}], "agreement": {"margin": 4.0, "all methods": {"on_each_member's_sign": {"agree": 4, "disagree": 0}, "on_each_pair's_order": {"agree": 5, "disagree": 0, "too_close_to_tell": 1}}, "PBE0-D3(BJ) against ωB97M-V": {"on_each_member's_sign": {"agree": 4, "disagree": 0}, "on_each_pair's_order": {"agree": 5, "disagree": 0, "too_close_to_tell": 1}, "mean_difference": 5.25, "mean_absolute_difference_as_percent_of_the_mean_size": 27.3, "mean_absolute_difference_in_changes_between_members_as_percent_of_their_mean_size": 6.1}, "r²SCAN-D4 against ωB97M-V": {"on_each_member's_sign": {"agree": 4, "disagree": 0}, "on_each_pair's_order": {"agree": 5, "disagree": 0, "too_close_to_tell": 1}, "mean_difference": -0.325, "mean_absolute_difference_as_percent_of_the_mean_size": 3.8, "mean_absolute_difference_in_changes_between_members_as_percent_of_their_mean_size": 12.0}, "LC-ωPBE-D3(BJ) against ωB97M-V": {"on_each_member's_sign": {"agree": 4, "disagree": 0}, "on_each_pair's_order": {"agree": 5, "disagree": 0, "too_close_to_tell": 1}, "mean_difference": 1.62, "mean_absolute_difference_as_percent_of_the_mean_size": 8.5, "mean_absolute_difference_in_changes_between_members_as_percent_of_their_mean_size": 2.3}, "CCSD(T) against ωB97M-V": {"on_each_member's_sign": {"agree": 4, "disagree": 0}, "on_each_pair's_order": {"agree": 5, "disagree": 0, "too_close_to_tell": 1}, "mean_difference": 0.7, "mean_absolute_difference_as_percent_of_the_mean_size": 5.2, "mean_absolute_difference_in_changes_between_members_as_percent_of_their_mean_size": 13.6}, "ωB97M-V in C-PCM against ωB97M-V": {"on_each_member's_sign": {"agree": 4, "disagree": 0}, "on_each_pair's_order": {"agree": 5, "disagree": 0, "too_close_to_tell": 1}, "mean_difference": -5.78, "mean_absolute_difference_as_percent_of_the_mean_size": 30.1, "mean_absolute_difference_in_changes_between_members_as_percent_of_their_mean_size": 7.0}}}]}